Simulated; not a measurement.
{"series": "P on Ta's site in different crystals", "what_changes": "the host, in order of its band gap", "about": "These values are gathered from the members' own records, and the series may have further members that aren't given here. A pair of members is compared in the methods that have both. The methods disagree on it if two put it in opposite orders, each by more than any stated margin, and it's otherwise too close to tell if one is within that margin. Signs are counted likewise. A percentage is null where the mean size is within the margin. Agreement between methods doesn't show that they're right.", "quantities": [{"quantity": "the acceptor level, at which it turns negative, in eV above the valence-band top", "methods_and_checks": ["Each member is one guest atom in a supercell at one k-point, corrected for the cell's size, and usually by a larger cell in r²SCAN, which in narrow gaps has four. With VASP its structures were searched for in PBEsol and relaxed in r²SCAN, with rVV10 where that is named. The hybrids HSE06 and DD-RSH-CAM, in our DFT code, start mainly from those and from each other's, and r²SCAN's levels are set against HSE06's band edges, so the three aren't independent. Spin–orbit coupling is left out. Where an element has several sites, members may be on different ones. A value that isn't settled is left out, and the members' own records have further doubts. On 104 measured levels r²SCAN was 14% of the gap off on average, which passed our mark. It missed on 3d metals on a site and in Ge. On 105 measured levels HSE06 was 13% of the gap off on average, which passed our mark. It missed on 3d metals on a site, on interstitials and in Ge. On 98 measured levels DD-RSH-CAM was 16% of the gap off on average, which passed our mark. It missed on 3d metals on a site, on interstitials, in Ge, on single acceptors, on interstitial hydrogen and on 3d metals. The tests of the method as it's run here weren't blind: the calculation, and our rules for which values count, were refined after results on those cases had been seen, though nothing was fitted to them. In earlier blind tests against measurement, all three passed our mark on hydrogen and missed it on single donors, and r²SCAN passed it on 3d metals and missed it on single acceptors. A level in the gap is never negative, so the tally of signs says nothing here."], "members": [{"member": "Ta2O5 (C2/c)", "note": "It is (0/−2) in each method.", "r²SCAN": 4.18, "HSE06": 4.31, "DD-RSH-CAM": 5.08}, {"member": "LiTaO3 (R3c)", "note": "It is (0/−2) in each method.", "r²SCAN": 4.37, "HSE06": 4.42, "DD-RSH-CAM": 5.25}], "agreement": {"margin": 0.05, "all methods": {"on_each_member's_sign": {"agree": 2, "disagree": 0}, "on_each_pair's_order": {"agree": 1, "disagree": 0}}, "HSE06 against r²SCAN": {"on_each_member's_sign": {"agree": 2, "disagree": 0}, "on_each_pair's_order": {"agree": 1, "disagree": 0}, "mean_difference": 0.09, "mean_absolute_difference_as_percent_of_the_mean_size": 2.1, "mean_absolute_difference_in_changes_between_members_as_percent_of_their_mean_size": 42.1}, "DD-RSH-CAM against r²SCAN": {"on_each_member's_sign": {"agree": 2, "disagree": 0}, "on_each_pair's_order": {"agree": 1, "disagree": 0}, "mean_difference": 0.89, "mean_absolute_difference_as_percent_of_the_mean_size": 20.8, "mean_absolute_difference_in_changes_between_members_as_percent_of_their_mean_size": 10.5}}}, {"quantity": "formation energy from the elements at 0 K, with the Fermi level in mid-gap, in eV", "methods_and_checks": ["The guest comes from its element at 0 K, and any atom that it replaces returns to its own, so no compound limits their chemical potentials. The Fermi level is in the middle of HSE06's gap, and each method has its own lowest charge there. The elements have r²SCAN's structures and magnetic orders in each method, but for weak moments and moves worth under 0.05 eV, and any change that r²SCAN found in a larger supercell is added in each. Unless it's noted otherwise, the r²SCAN and rev-vdW-DF2 values are VASP's, shifted by our DFT code's difference from it on single points in r²SCAN. The HSE06 value comes from the same code and supercells as its levels, with no dispersion forces. The rev-vdW-DF2 value comes from single points in VASP on r²SCAN's structures and spins, at each charge within 0.5 eV of the lowest in r²SCAN. HSE06's and rev-vdW-DF2's formation energies haven't been checked against measurements."], "members": [{"member": "Ta2O5 (C2/c)", "note": "HSE06's value rests on elemental Ta, and a hybrid is poorly suited to a metal with partly filled d bands.", "r²SCAN": 4.1, "HSE06": 3.73, "rev-vdW-DF2": 4.19}, {"member": "LiTaO3 (R3c)", "note": "HSE06's value rests on elemental Ta, and a hybrid is poorly suited to a metal with partly filled d bands.", "r²SCAN": 4.96, "HSE06": 4.68, "rev-vdW-DF2": 4.92}], "agreement": {"margin": 0.1, "all methods": {"on_each_member's_sign": {"agree": 2, "disagree": 0}, "on_each_pair's_order": {"agree": 1, "disagree": 0}}, "HSE06 against r²SCAN": {"on_each_member's_sign": {"agree": 2, "disagree": 0}, "on_each_pair's_order": {"agree": 1, "disagree": 0}, "mean_difference": -0.325, "mean_absolute_difference_as_percent_of_the_mean_size": 7.2, "mean_absolute_difference_in_changes_between_members_as_percent_of_their_mean_size": 10.5}, "rev-vdW-DF2 against r²SCAN": {"on_each_member's_sign": {"agree": 2, "disagree": 0}, "on_each_pair's_order": {"agree": 1, "disagree": 0}, "mean_difference": 0.025, "mean_absolute_difference_as_percent_of_the_mean_size": 1.4, "mean_absolute_difference_in_changes_between_members_as_percent_of_their_mean_size": 15.1}}}]}